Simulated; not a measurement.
{"formula": "C3H3N3S3", "space_group": "P-1", "property": "spin–orbit splittings at the band edges", "method": {"name": "r²SCAN with spin–orbit coupling", "program": "dft", "known_error": "In our tests on 11 semiconductors with no atom heavier than tellurium, r²SCAN's split-off energies were typically 5% under the measured ones (in Carrier and Wei, arXiv:cond-mat/0403409), while its gaps are usually too narrow, and its spin splittings have had only one test against measurement (Sakano et al., arXiv:1205.3005)."}, "notes": ["The bands, and so the gap, were made self-consistent with spin–orbit coupling, with no atom moved.", "The crystal has an inversion, which with time reversal keeps every level twofold, so no band's spins are split.", "Coordinates of k are in the reciprocal axes of the conventional cell.", "The remaining notes are on the crystal's structure and ground state.", "In a crystal of molecules, the gap in r²SCAN+rVV10 was typically 35 to 45% narrower than by G₀W₀ in our tests."], "caution": "The crystal's structure or ground state is in some doubt; see the notes after the results.", "values": {"r²SCAN_gap_without_the_coupling_eV": 2.19, "r²SCAN_gap_with_the_coupling_eV": 2.19, "valence_top_at": "zone-boundary point k = (0.5, 0, 0)", "conduction_bottom_at": "zone-boundary point k = (0.5, −0.5, 0.5)", "valence_spin_splitting_meV": 0, "valence_spin_splitting_coefficient_α_eV_Å": 0, "conduction_spin_splitting_meV": 0, "conduction_spin_splitting_coefficient_α_eV_Å": 0}, "structure": {"cell": {"a": 5.62, "b": 7.059, "c": 8.828, "alpha": 106.13, "beta": 91.36, "gamma": 107.83}, "sites": [["C", "2i", 0.0734, 0.2877, 0.4559], ["C", "2i", 0.0691, 0.2866, 0.1811], ["C", "2i", 0.3086, 0.9025, 0.7269], ["H", "2i", 0.2689, 0.8827, 0.9535], ["H", "2i", 0.261, 0.8832, 0.4903], ["H", "2i", 0.3681, 0.4397, 0.3552], ["N", "2i", 0.1794, 0.8348, 0.8404], ["N", "2i", 0.1744, 0.8337, 0.5797], ["N", "2i", 0.1808, 0.3499, 0.3346], ["S", "2i", 0.2278, 0.3507, 0.6346], ["S", "2i", 0.2234, 0.3493, 0.0377], ["S", "2i", 0.3962, 0.9383, 0.2355]], "relaxed_in": "r²SCAN+rVV10", "starting_structure": "a measured one from the Crystallography Open Database"}, "ground_state": {"method": "r²SCAN+rVV10", "program": "dft", "energy_above_hull_meV_per_atom": 100, "magnetic_order": "none"}, "notes_on_the_results": {"notes": ["Without the coupling, neither edge is a threefold level that lies clear of the other bands, so no split-off energy is given.", "The remaining notes are on the crystal's structure and ground state.", "Learned potentials relaxed some other structures of this formula and put them higher, and DFT didn't calculate them, so one may still be lower."]}, "run_times": {"this_property": ["r²SCAN single point (24 atoms, 36 k-points): 8 s on 4 vCPUs (AMD EPYC).", "r²SCAN single point (24 atoms, 140 k-points): 11 s on 16 vCPUs (AMD EPYC).", "r²SCAN single point with band energies, 3 runs (24 atoms, 36 k-points): from 6 s (bands at 15 k-points) to 8 s (bands at 36 k-points) on 16 vCPUs (AMD EPYC), summing to 21 s.", "r²SCAN+SOC single point with band energies (24 atoms, 36 k-points, with a search for the band edges over many further k-points): 14 s on 16 vCPUs (AMD EPYC).", "Together these used 13 vCPU-minutes."]}}